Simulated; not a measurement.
{"formula": "LaCo5P3", "space_group": "Cmcm", "property": "orbital make-up of the electronic states", "method": {"name": "r²SCAN, with Löwdin's projections of the states", "program": "our DFT code", "known_error": "In our tests on 61 crystals, our DFT code and VASP agreed within 0.05 eV on a centre and 1 point on a share nine times in ten, but another choice of orbitals often changes a share by 10 to 60% of itself, and typically moves a centre by 0.1 eV, or by 0.3 for an early metal's d and 0.7 for a metal's p."}, "notes": ["Our DFT code projects the states on free atoms' orbitals, made orthogonal by Löwdin's method, and our own script averages over energy, so counts and shares are approximate.", "A shell's centre is the mean energy of the middle 80% of its filled states, over all its element's atoms, and its marks are the means around their 10% and 90% points. Its count includes its share of the bonds, so a formally empty shell has one too.", "Energies are from the Fermi level, and states are counted down to −12 eV, or −17 for La 5d and P 3p. A shell may have gaps between its marks, so its centre is a mean and needn't be a level. Weight in a distant band can pull a mark far out, and the centre too.", "Densities of states are of both spins, and are converged to about 5%, except beside narrow peaks and in dips. Those at the Fermi level are averaged over about 0.1 eV, so beside a steep edge they take in its tail.", "The rest of the states lies in shells that aren't named, such as most elements' outer s, or in no orbital, as between the atoms. Most metals' empty p shells aren't projected on, so their neighbours' counts and shares take in part of that weight.", "The d shell of La is wide enough to take in part of the neighbours' states, so its weight in the filled states and at the Fermi level can be too high.", "The f shell of La is empty in the free atom, so its count is mixed in from other states, and its weight in the filled states and at the Fermi level depends much on the projection.", "The remaining notes are on the crystal's structure and ground state.", "r²SCAN can give a metal moments that are too large, or that the real one lacks, and can choose the wrong order."], "caution": "The crystal's structure or ground state is in some doubt; see the notes after the results.", "structure": {"cell": {"a": 3.623, "b": 11.489, "c": 11.32}, "sites": [["La", "4c", 0, 0.1638, 0.25], ["Co", "4a", 0, 0, 0], ["Co", "8f", 0, 0.1968, 0.5671], ["Co", "8f", 0, 0.45, 0.1479], ["P", "4c", 0, 0.8826, 0.25], ["P", "8f", 0, 0.3817, 0.535]], "relaxed_in": "r²SCAN", "starting_structure": "a calculated one from the Materials Project"}, "values": {"filled_shells": {"La 5d": {"electrons_per_atom": 2.4, "centre_eV": -3.25, "lower_mark_eV": null, "upper_mark_eV": -0.7}, "La 4f": {"electrons_per_atom": 0.2, "centre_eV": -2.04, "lower_mark_eV": -5.5, "upper_mark_eV": -0.5}, "Co 3d": {"electrons_per_atom": 7.9, "centre_eV": -2.2, "lower_mark_eV": -4.8, "upper_mark_eV": -0.7}, "P 3p": {"electrons_per_atom": 3.7, "centre_eV": -5.15, "lower_mark_eV": -7.2, "upper_mark_eV": -2.3}}, "states_at_the_fermi_level_per_eV_per_atom": 0.43, "mean_states_per_eV_per_atom_in_ranges_from_the_fermi_level": {"−1.5 to 0 eV": 1.17, "−0.3 to 0 eV": 0.44, "0 to 0.3 eV": 0.51, "0 to 1.5 eV": 0.58}, "shares_at_the_fermi_level_percent": {"Co 3d": 73, "P 3p": 13, "La 5d": 7, "La 4f": 2, "the rest": 6}, "states_at_the_fermi_level_per_eV_per_atom_of_its_element": {"La 5d": 0.29, "La 4f": 0.06, "Co 3d": 0.56, "P 3p": 0.17}}, "ground_state": {"method": "r²SCAN", "program": "our DFT code", "energy_above_hull_meV_per_atom": 0, "magnetic_order": "ferromagnetic"}, "notes_on_the_results": {"notes": ["Part of La 5d lies far down, among the s bands, which pull its lower mark down to −9.5 eV, so that isn't given as a value.", "Within 1.5 eV of the Fermi level the density of states, per eV and atom and averaged over about 0.1 eV, is highest (1.89) at −1.20 eV. It stays above half of that from −2.98 to −0.53 eV. Within 1.5 eV of the Fermi level it is lowest (0.37) at +1.40 eV.", "The remaining notes are on the crystal's structure and ground state.", "Learned potentials relaxed some other structures of this formula and put them higher, and DFT didn't calculate them, so one may still be lower."]}, "run_times": {"this_property": ["Our DFT code, r²SCAN single point with density of states (18 atoms, 400 k-points, 2,166-point k-mesh for the density of states, spin-polarised): 3.6 min on 16 vCPUs (AMD EPYC)."]}}